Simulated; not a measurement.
{"formula": "Sr2YAlS5", "space_group": "Cmc2_1", "property": "band gap under pressure", "method": {"name": "r²SCAN, from cells of slightly less and more volume with the shape and atoms relaxed, at 0 K", "program": "dft", "known_error": "In our tests of r²SCAN on nine mostly stiff crystals without moments, the gap's dE/d ln V was on average 1.0 eV from the measured one and its dE/dP 7 meV per GPa, though a soft crystal's error per GPa can be many times that."}, "notes": ["The remaining notes are on the crystal's structure and ground state.", "The gap in r²SCAN is typically 20 to 30% too narrow, by our tests."], "structure": {"cell": {"a": 3.943, "b": 17.657, "c": 12.423}, "sites": [["Sr", "4a", 0, 0.1146, 0], ["Sr", "4a", 0, 0.1262, 0.3548], ["Y", "4a", 0, 0.2066, 0.6523], ["Al", "4a", 0, 0.4437, 0.253], ["S", "4a", 0, 0.0427, 0.6549], ["S", "4a", 0, 0.2935, 0.0056], ["S", "4a", 0, 0.3196, 0.3066], ["S", "4a", 0, 0.3547, 0.6745], ["S", "4a", 0, 0.4975, 0.9086]], "relaxed_in": "r²SCAN", "starting_structure": "a calculated one from the Alexandria database"}, "values": {"gap_slope_with_pressure_meV_per_GPa": -74.1, "gap_slope_with_log_volume_eV": 3.53, "least_direct_gap_slope_with_log_volume_eV": 3.15, "hydrostatic_bulk_modulus_GPa": 47.7}, "ground_state": {"method": "r²SCAN", "program": "dft", "energy_above_hull_meV_per_atom": 20, "band_gap_eV": 2.57, "magnetic_order": "none"}, "notes_on_the_results": {"notes": ["With 2% less and more volume (steps of 0.02 in ln V), and the shape and atoms relaxed, the pressure changes by +1.00 and −0.91 GPa, which is a bulk modulus of 47.7 GPa. Each 1% of volume changes a by 0.20%, b by 0.42% and c by 0.38%.", "The r²SCAN gap changes by −72 meV when squeezed and by +69 meV when stretched, so dE/d ln V is 3.53 eV and dE/dP is −74.1 meV per GPa.", "The least direct gap changes by −64 meV when squeezed and by +62 meV when stretched, so its dE/d ln V is 3.15 eV and its dE/dP is −66.0 meV per GPa."]}, "run_times": {"this_property": ["r²SCAN relaxation in a fixed cell, 8 runs (18 atoms, 120 k-points): from 21 s (3 steps) to 42 s (6 steps) on 16 vCPUs (AMD EPYC), summing to 4.1 min.", "r²SCAN single point with band energies, 3 runs (18 atoms, 24 k-points, bands at 54 k-points): 14 to 16 s each on 16 vCPUs (AMD EPYC), summing to 45 s.", "Together these used 78 vCPU-minutes."]}}